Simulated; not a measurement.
{"material": "amorphous Ba₀.₅Si₀.₅O₀.₉₁N₀.₃₉ on GaN", "family": "amorphous insulators on GaN and silicon carbide", "design": {"channel": "GaN", "host": "Si", "guest": "Ba", "share": 0.5, "nitrogen": 0.3}, "what": "one cell of amorphous Ba₀.₅Si₀.₅O₀.₉₁N₀.₃₉", "formula": "Ba23N18O42Si23", "method": "Quenched from the melt with the learned potential PET-MAD, which also gave the vibrations, and relaxed with its cell in r²SCAN (our DFT code). The gap with vibrations is from one snapshot, so its difference from the gap at rest is noisy. A gap is at Γ. It passes over one filled level for every 20 anions, and up to as many empty ones that are spread over fewer than ten atoms. The optical permittivity is from r²SCAN in VASP.", "check_against_measurements": {"summary": "Barriers for holes were compared with 18 photoemission values from three groups, mostly of simple oxides on GaN. A change of insulator within one group's values was 0.63 eV off, against 1.03 eV for predicting no change, but among the metal oxides alone it was hardly better than predicting no change. Barriers for electrons failed the same check (1.6 eV off, no better than no change), and oxynitrides, the interface's own dipole and the other properties are unchecked.", "properties": {"barrier for holes": {"bar": "missed, with an error in a change of 0.63 eV, where 0.5 was allowed and predicting no change gives 1.03", "least_change_taken_as_resolved": "0.65 eV"}}, "failed": {"barrier for electrons": "an error in a change of 1.63 eV, against a bar of 0.50 and 1.60 for predicting no change"}}, "known_limit": "Against 12 measured cases on GaN and SiC, ten of this method's conduction edges were within about 0.8 eV, as often high as low. MgO's was about 3 eV too low, and that of an oxide of Al and Ti 1.5 eV too high. So a change in the barrier for electrons between insulators was no better than predicting none.", "caveats": ["By our own rule, a cell is partly crystallised if its cations' strongest Bragg peak is over half a perfect crystal's. Glassy ones have 0.15 to 0.4 of it, and some lie between.", "The hybrid's gaps of these glasses can miss those of real films by about 2 eV either way. Silica's is 9.9 eV against a measured 8.9 (Afanas'ev and Stesmans, 2000), and MgO's barriers on GaN are 2.3 eV for holes and 0.1 for electrons, against a measured 1.2 and 2.8 (Supardan and colleagues, 2019)."], "quench_ps": 13.8, "partly_crystallised": false, "density_g_cm3": 4.371, "optical_permittivity_zz": 3.28, "gap_ev": {"r2scan": 2.993, "hse06": 3.804, "dielectric_dependent_pbe0": 4.964, "dielectric_dependent_pbe0_with_vibrations": 4.975}, "cations": {"Ba": {"anions_around": 5.913, "median_bond_angstrom": 2.754}, "Si": {"anions_around": 3.957, "median_bond_angstrom": 1.679}}, "largest_force_left_ev_angstrom": 0.03, "structure_from_learned_potential": {"lattice_angstrom": [[12.214, 0.0, 0.0], [0.0, 12.214, 0.0], [0.0, 0.0, 12.214]], "sites_fractional": [["O", 0.7959, 0.1056, 0.7518], ["Si", 0.2315, 0.1531, 0.9089], ["Si", 0.5401, 0.0355, 0.6053], ["O", 0.7366, 0.7298, 0.334], ["Ba", 0.8494, 0.147, 0.5502], ["Ba", 0.5817, 0.5805, 0.3523], ["Ba", 0.9421, 0.1323, 0.9197], ["Ba", 0.5899, 0.1655, 0.0635], ["Ba", 0.2404, 0.7892, 0.3433], ["Ba", 0.2389, 0.3706, 0.5208], ["O", 0.8827, 0.1959, 0.1517], ["O", 0.7988, 0.5789, 0.9466], ["O", 0.7271, 0.3497, 0.1743], ["Si", 0.9525, 0.8815, 0.2758], ["O", 0.473, 0.5094, 0.5361], ["O", 0.444, 0.9913, 0.0828], ["O", 0.504, 0.9133, 0.552], ["Ba", 0.0563, 0.5065, 0.9341], ["O", 0.2144, 0.1674, 0.6349], ["O", 0.7505, 0.8179, 0.5302], ["O", 0.9286, 0.4032, 0.0969], ["N", 0.0484, 0.0074, 0.4794], ["O", 0.0012, 0.4764, 0.7277], ["Ba", 0.6314, 0.9314, 0.3659], ["Si", 0.6711, 0.105, 0.7958], ["N", 0.7902, 0.2215, 0.3479], ["O", 0.26, 0.4578, 0.8856], ["O", 0.8334, 0.6198, 0.4997], ["N", 0.4196, 0.6683, 0.0187], ["N", 0.787, 0.4554, 0.3599], ["N", 0.3818, 0.2707, 0.3961], ["O", 0.2818, 0.6136, 0.1907], ["Si", 0.8326, 0.3119, 0.096], ["Si", 0.818, 0.1235, 0.2532], ["Si", 0.9603, 0.4046, 0.623], ["Si", 0.1036, 0.1993, 0.709], ["O", 0.602, 0.0081, 0.722], ["N", 0.012, 0.8233, 0.6255], ["O", 0.6635, 0.0425, 0.9142], ["Si", 0.7265, 0.3391, 0.3134], ["O", 0.1646, 0.0933, 0.0042], ["Ba", 0.4763, 0.4507, 0.0344], ["Si", 0.3694, 0.5916, 0.5193], ["O", 0.0344, 0.0917, 0.7324], ["N", 0.9934, 0.4566, 0.4936], ["O", 0.3073, 0.26, 0.9593], ["O", 0.5915, 0.3502, 0.3417], ["Si", 0.8135, 0.7435, 0.441], ["Ba", 0.1769, 0.9353, 0.7052], ["O", 0.5869, 0.594, 0.1475], ["Si", 0.4028, 0.8288, 0.5844], ["Ba", 0.6446, 0.6511, 0.6376], ["Ba", 0.7658, 0.904, 0.0479], ["N", 0.1495, 0.2544, 0.8325], ["O", 0.1059, 0.1558, 0.3198], ["Ba", 0.3065, 0.0742, 0.4407], ["Si", 0.9989, 0.8834, 0.5079], ["O", 0.6288, 0.0869, 0.5224], ["Ba", 0.2599, 0.2063, 0.1744], ["N", 0.6411, 0.7404, 0.9908], ["N", 0.0863, 0.9266, 0.2666], ["Si", 0.8513, 0.4811, 0.4802], ["Si", 0.299, 0.6913, 0.0793], ["O", 0.4014, 0.9352, 0.2934], ["N", 0.5982, 0.5546, 0.8392], ["N", 0.2922, 0.5735, 0.406], ["Si", 0.2945, 0.5128, 0.2823], ["Ba", 0.4818, 0.915, 0.8826], ["O", 0.2892, 0.8729, 0.5348], ["O", 0.6154, 0.2234, 0.7867], ["Ba", 0.0963, 0.8849, 0.0469], ["O", 0.7367, 0.726, 0.7951], ["O", 0.7122, 0.0613, 0.2003], ["Ba", 0.8061, 0.6045, 0.1528], ["Ba", 0.3904, 0.607, 0.8041], ["Si", 0.5433, 0.7007, 0.0778], ["Ba", 0.0079, 0.3511, 0.2989], ["Ba", 0.0804, 0.6298, 0.5898], ["Ba", 0.5404, 0.3022, 0.5785], ["N", 0.3093, 0.0811, 0.8208], ["O", 0.9123, 0.8108, 0.1732], ["N", 0.4275, 0.1117, 0.62], ["Si", 0.2734, 0.3348, 0.8424], ["Ba", 0.7471, 0.4006, 0.8156], ["O", 0.934, 0.9329, 0.9335], ["N", 0.9038, 0.0214, 0.3004], ["Si", 0.4201, 0.8955, 0.1687], ["N", 0.8191, 0.4043, 0.5985], ["N", 0.3536, 0.3047, 0.7343], ["O", 0.436, 0.715, 0.5165], ["O", 0.1898, 0.6868, 0.0058], ["Ba", 0.8452, 0.8874, 0.7445], ["Si", 0.6908, 0.6463, 0.8947], ["O", 0.7827, 0.2771, 0.981], ["O", 0.205, 0.4185, 0.2584], ["O", 0.0277, 0.2836, 0.6334], ["Si", 0.3404, 0.1652, 0.711], ["O", 0.2851, 0.5856, 0.6209], ["O", 0.5217, 0.8035, 0.1707], ["Si", 0.045, 0.0402, 0.3419], ["Si", 0.4591, 0.3283, 0.3021], ["O", 0.3982, 0.8086, 0.7141], ["O", 0.3082, 0.8205, 0.1338], ["O", 0.4602, 0.2758, 0.179], ["O", 0.4199, 0.4591, 0.2635], ["N", 0.937, 0.8099, 0.4019]]}, "structure_after_r2scan": {"lattice_angstrom": [[11.846, -0.016, -0.257], [-0.016, 12.16, 0.047], [-0.257, 0.047, 12.476]], "sites_fractional": [["O", 0.7953, 0.1273, 0.7544], ["Si", 0.241, 0.1503, 0.9124], ["Si", 0.5377, 0.0387, 0.6069], ["O", 0.7412, 0.732, 0.3232], ["Ba", 0.8481, 0.1508, 0.5524], ["Ba", 0.5818, 0.5825, 0.3451], ["Ba", 0.9399, 0.1413, 0.9259], ["Ba", 0.5629, 0.157, 0.0433], ["Ba", 0.2528, 0.7838, 0.3356], ["Ba", 0.232, 0.3671, 0.526], ["O", 0.8801, 0.1974, 0.1524], ["O", 0.8232, 0.5991, 0.9331], ["O", 0.7181, 0.3474, 0.177], ["Si", 0.9625, 0.8803, 0.2805], ["O", 0.4868, 0.514, 0.5352], ["O", 0.4669, 0.9644, 0.0679], ["O", 0.5, 0.9174, 0.5517], ["Ba", 0.0424, 0.5246, 0.9325], ["O", 0.2086, 0.169, 0.644], ["O", 0.7511, 0.8199, 0.5172], ["O", 0.9192, 0.4061, 0.0986], ["N", 0.0328, 0.0168, 0.4863], ["O", 0.9987, 0.4848, 0.7268], ["Ba", 0.6316, 0.9421, 0.3655], ["Si", 0.6702, 0.1105, 0.7989], ["N", 0.7933, 0.2181, 0.3459], ["O", 0.2582, 0.4573, 0.892], ["O", 0.8329, 0.6208, 0.4939], ["N", 0.4203, 0.6618, 0.0126], ["N", 0.7861, 0.4536, 0.3579], ["N", 0.3755, 0.2719, 0.4006], ["O", 0.286, 0.6094, 0.1838], ["Si", 0.8216, 0.3125, 0.0982], ["Si", 0.8134, 0.1231, 0.2492], ["Si", 0.955, 0.4083, 0.6274], ["Si", 0.0985, 0.197, 0.7184], ["O", 0.6075, 0.0108, 0.7205], ["N", 0.0095, 0.8285, 0.6299], ["O", 0.6753, 0.0409, 0.9117], ["Si", 0.7238, 0.3354, 0.3127], ["O", 0.1746, 0.0914, 0.0064], ["Ba", 0.4659, 0.4384, 0.0449], ["Si", 0.3747, 0.5883, 0.5119], ["O", 0.0303, 0.0868, 0.7401], ["N", 0.9929, 0.4526, 0.5], ["O", 0.319, 0.2594, 0.9617], ["O", 0.5892, 0.3434, 0.3453], ["Si", 0.8162, 0.7448, 0.4331], ["Ba", 0.1872, 0.94, 0.702], ["O", 0.5909, 0.5773, 0.1446], ["Si", 0.4011, 0.8256, 0.579], ["Ba", 0.6565, 0.6564, 0.6365], ["Ba", 0.767, 0.9085, 0.0619], ["N", 0.1495, 0.25, 0.8396], ["O", 0.1002, 0.1634, 0.3326], ["Ba", 0.3055, 0.0731, 0.4373], ["Si", 0.9948, 0.888, 0.5132], ["O", 0.624, 0.0924, 0.5243], ["Ba", 0.2377, 0.2148, 0.1753], ["N", 0.6519, 0.7315, 0.0025], ["N", 0.0974, 0.9351, 0.2841], ["Si", 0.8476, 0.4808, 0.4793], ["Si", 0.2996, 0.6867, 0.0732], ["O", 0.4134, 0.9333, 0.2797], ["N", 0.61, 0.5616, 0.8339], ["N", 0.2979, 0.5682, 0.3969], ["Si", 0.2932, 0.5087, 0.2758], ["Ba", 0.5113, 0.8847, 0.8732], ["O", 0.2817, 0.8687, 0.529], ["O", 0.6011, 0.2231, 0.7969], ["Ba", 0.1, 0.8881, 0.0546], ["O", 0.7173, 0.7564, 0.8033], ["O", 0.7004, 0.0676, 0.1943], ["Ba", 0.8122, 0.6063, 0.1478], ["Ba", 0.3953, 0.5895, 0.7959], ["Si", 0.5478, 0.6879, 0.0787], ["Ba", 0.9998, 0.3559, 0.3027], ["Ba", 0.0791, 0.6365, 0.5853], ["Ba", 0.5439, 0.3052, 0.573], ["N", 0.319, 0.0831, 0.825], ["O", 0.9302, 0.8062, 0.1779], ["N", 0.4227, 0.1153, 0.6229], ["Si", 0.2723, 0.3354, 0.8472], ["Ba", 0.7436, 0.3992, 0.816], ["O", 0.9322, 0.9417, 0.9439], ["N", 0.9006, 0.0165, 0.2927], ["Si", 0.4312, 0.8833, 0.1616], ["N", 0.8093, 0.41, 0.5964], ["N", 0.351, 0.311, 0.7399], ["O", 0.4358, 0.7165, 0.5079], ["O", 0.1821, 0.6866, 0.0034], ["Ba", 0.8512, 0.9056, 0.7537], ["Si", 0.6993, 0.6565, 0.8941], ["O", 0.7658, 0.2796, 0.985], ["O", 0.1953, 0.4204, 0.2471], ["O", 0.0171, 0.2844, 0.648], ["Si", 0.3428, 0.1698, 0.7171], ["O", 0.2889, 0.5787, 0.6087], ["O", 0.5259, 0.7822, 0.1767], ["Si", 0.0398, 0.0453, 0.3508], ["Si", 0.4541, 0.319, 0.3042], ["O", 0.4013, 0.7988, 0.7051], ["O", 0.3108, 0.8145, 0.1285], ["O", 0.4505, 0.258, 0.1879], ["O", 0.4178, 0.4491, 0.2577], ["N", 0.9459, 0.808, 0.4045]]}, "run_times": ["r²SCAN and HSE06 on the channel's crystal in our DFT code (4 atoms): 11 s on 16 vCPUs (Intel Xeon).", "melt, quench and vibrations of the glass with PET-MAD, 6 runs (106 atoms): 1,385 to 3,229 s each on 4 vCPUs (AMD EPYC).", "r²SCAN relaxation of the glass in our DFT code, 6 runs (106 atoms): 130 to 795 s each on 16 vCPUs (AMD EPYC, Intel Xeon).", "levels of the glass in our DFT code, once with HSE06 and twice with dielectric-dependent PBE0, 6 runs (106 atoms): 310 to 384 s each on 16 vCPUs (Intel Xeon).", "melt and quench of the insulator on the channel with PET-MAD, 10 runs (291 atoms): 984 to 1,784 s each on 16 vCPUs (AMD EPYC, Intel Xeon).", "r²SCAN relaxation of the stack in our DFT code, 10 runs (381 atoms): 373 to 1,045 s each on 16 vCPUs (AMD EPYC, Intel Xeon)."]}